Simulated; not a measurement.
{"formula": "PbBr2", "space_group": "Pnma", "property": "electric field gradients and quadrupole couplings", "method": {"name": "r²SCAN+rVV10", "program": "dft", "known_error": "In our tests on 74 crystals, 83 quadrupole couplings of various elements lay typically 10% from the measured ones, and within 25% four times in five, though small ones can be far off."}, "notes": ["The gradients are for atoms at rest. Vzz is the tensor's principal value of largest size. A coupling is the size of eQVzz/h, for the isotope's tabulated quadrupole moment Q (Stone, IAEA, INDC(NDS)-0833, 2021). A site's number counts its element's sites in the structure's order.", "Spin–orbit coupling is left out, which can move the gradients at and beside Pb. In our tests it moved some heavy elements' by next to nothing, and Bi's in Bi₂Se₃ by over half.", "We haven't compared a gradient at Pb with measurement, so the known error doesn't cover it.", "The remaining notes are on the crystal's structure and ground state.", "Without spin–orbit coupling, the gap in r²SCAN+rVV10 of a halide of Tl or Pb is typically about 10% too narrow.", "With spin–orbit coupling a gap in r²SCAN+rVV10 is usually too narrow, so it needn't be nearer the real one than the gap without."], "structure": {"cell": {"a": 8.004, "b": 4.725, "c": 9.58}, "sites": [["Pb", "4c", 0.2344, 0.25, 0.0895], ["Br", "4c", 0.0172, 0.25, 0.8384], ["Br", "4c", 0.1419, 0.25, 0.4206]], "relaxed_in": "r²SCAN+rVV10", "starting_structure": "a measured one from the Crystallography Open Database"}, "values": {"sites": {"Pb": {"Vzz_1e21_V_per_m2": 4.72, "asymmetry": 0.8}, "Br1": {"Vzz_1e21_V_per_m2": 5.44, "asymmetry": 0.54, "Vzz_axis": "towards a neighbouring Pb", "isotope": "79Br", "quadrupole_coupling_size_MHz": 40.6, "highest_NQR_line_MHz": 21.2}, "Br2": {"Vzz_1e21_V_per_m2": -8.1, "asymmetry": 0.13, "Vzz_axis": "at 88° to its shortest bond (to Pb)", "isotope": "79Br", "quadrupole_coupling_size_MHz": 60.4, "highest_NQR_line_MHz": 30.3}}}, "ground_state": {"method": "r²SCAN+rVV10", "program": "dft", "energy_above_hull_meV_per_atom": 0, "magnetic_order": "none"}, "notes_on_the_results": {"notes": ["By Löwdin's projections, Br1's p orbital along the axis of Vzz holds 1.75 electrons, and the two across it 1.83 each on average; Br2's p orbital along the axis of Vzz holds 1.85 electrons, and the two across it 1.77 each on average. These counts move charge from anions to cations, so they compare only between sites with like neighbours, and to about 0.03 electron. In our tests an imbalance of under 0.2 electron followed the gradient poorly."]}, "run_times": {"this_property": ["r²SCAN+rVV10 single point with electric field gradients (12 atoms, 108 k-points): 17 s on 4 vCPUs (AMD EPYC).", "r²SCAN+rVV10 single point (12 atoms, 108 k-points): 23 s on 4 vCPUs (AMD EPYC).", "Together these used 2.7 vCPU-minutes."]}}